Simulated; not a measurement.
{"formula": "C16H10Cl2N2O4", "space_group": "P2_1/c", "property": "relaxed structure and formation energy", "method": {"name": "r²SCAN+rVV10", "program": "dft", "known_error": "On molecular and organic crystals with hydrogen in our tests, none with a Hubbard U, it put 14 formation energies 0.1 eV per atom below their measured enthalpies, and made volumes 5% too small, on average. Its competing phases and elements may have used any of our builds. Put on one zero, their energies agreed within 0.13 meV per atom in nine of ten, but about one magnetic run in fifty ended in another state."}, "notes": ["The hull is built from a list of measured and predicted phases of these elements, in the same method. Most of those were relaxed by a learned potential and then loosely by DFT, which in a few left the potential's cell as it was.", "The formation energy leaves out zero-point energy, which matters with so much hydrogen, and in our tests those of compounds rich in N–H bonds lay 0.06 to 0.19 eV per atom below their measured enthalpies.", "The cohesive energy is relative to free atoms, and not to free molecules.", "An organic compound can lie far above the hull and still keep, since its bonds change only over high barriers.", "The groups are judged by their atoms' distances, and leave out bonds to metals.", "A label such as C1 counts that element's sites, in the structure's order.", "The formation energy is relative to graphite, H₂ molecules, O₂ molecules, N₂ molecules and Cl₂ molecules.", "Our list of phases has no other structure of this formula, so none was compared."], "caution": "Some of these results are doubtful; see the notes after them.", "values": {"formation_energy_eV_per_atom": -0.213, "energy_above_hull_meV_per_atom": 314, "cohesive_energy_eV_per_atom": 5.22, "band_gap_eV": 1.15, "gap_is_direct": false, "least_direct_gap_eV": 1.18, "density_g_per_cm3": 1.73, "volume_Å3_per_atom": 10.31, "magnetic_order": "none", "covalent_groups_of_non_metals_per_formula_unit": {"C10H10N2": 1, "C6Cl2O4": 1}, "dimensions_of_bonding": 0, "is_polar": false, "nearest_neighbours_Å": {"H–N": 1.06, "C–H": 1.08, "C–O": 1.24, "C–C": 1.38, "C–Cl": 1.74}, "neighbours": {"C1": "3 C (2 at 1.40 and 1 at 1.47 Å)", "C2 and C4": "1 H at 1.08 Å and 2 C at 1.38 to 1.40 Å (C–C–C 120 to 121°)", "C3 and C5": "1 H at 1.08 Å, 1 N at 1.34 Å and 1 C at 1.38 Å (N–C–C 120 to 121°)", "C6 and C7": "1 O at 1.24 to 1.25 Å and 2 C at 1.40 to 1.54 Å", "C8": "2 C at 1.40 and 1.41 Å (124° apart) and 1 Cl at 1.74 Å", "H1, H2, H4 and H5": "1 C at 1.08 Å", "H3": "1 N at 1.06 Å, facing 1 O at 1.67 Å (N–H···O 162°)", "O1 and O2": "1 C at 1.24 to 1.25 Å", "N": "1 H at 1.06 Å and 2 C at 1.34 Å (C–N–C 122°)", "Cl": "1 C at 1.74 Å"}, "lowest_mixture_of_other_formulas": [{"formula": "C", "share_of_atoms": 0.426}, {"formula": "NH4Cl", "space_group": "P-43m", "share_of_atoms": 0.353, "formation_energy_eV_per_atom": -0.706, "structure_is_from": "the Materials Project"}, {"formula": "CO2", "space_group": "Pa-3", "share_of_atoms": 0.132, "formation_energy_eV_per_atom": -1.384, "structure_is_from": "the Materials Project"}, {"formula": "H2O", "space_group": "R-3", "share_of_atoms": 0.088, "formation_energy_eV_per_atom": -1.067, "structure_is_from": "the Materials Project"}], "energy_above_that_mixture_meV_per_atom": 314}, "structure": {"cell": {"a": 7.682, "b": 6.064, "c": 16.648, "beta": 115.32}, "sites": [["C", "4e", 0.0302, 0.0304, 0.0469], ["C", "4e", 0.0275, 0.7293, 0.4288], ["C", "4e", 0.0372, 0.217, 0.6596], ["C", "4e", 0.1479, 0.6091, 0.6155], ["C", "4e", 0.2073, 0.5486, 0.7029], ["C", "4e", 0.3624, 0.1705, 0.948], ["C", "4e", 0.4159, 0.5256, 0.4038], ["C", "4e", 0.4511, 0.1828, 0.0408], ["H", "4e", -0.0014, 0.5628, 0.8188], ["H", "4e", 0.1218, 0.6533, 0.9765], ["H", "4e", 0.2002, 0.1928, 0.2902], ["H", "4e", 0.1952, 0.767, 0.6022], ["H", "4e", 0.2965, 0.6539, 0.7577], ["O", "4e", 0.2415, 0.1956, 0.3974], ["O", "4e", 0.3368, 0.5325, 0.3215], ["N", "4e", 0.1524, 0.1457, 0.2229], ["Cl", "4e", 0.3968, 0.0966, 0.5927]], "relaxed_in": "r²SCAN+rVV10", "before_relaxation": {"source": "a measured one from the Crystallography Open Database", "space_group": "P2_1/c", "cell": {"a": 8.238, "b": 5.965, "c": 16.551, "beta": 114.74}, "sites": [["C", "4e", 0.0315, 0.0357, 0.0473], ["C", "4e", 0.0309, 0.7307, 0.4294], ["C", "4e", 0.0337, 0.2053, 0.6581], ["C", "4e", 0.1564, 0.589, 0.6158], ["C", "4e", 0.2159, 0.5192, 0.7023], ["C", "4e", 0.3627, 0.1631, 0.9486], ["C", "4e", 0.4163, 0.5349, 0.4046], ["C", "4e", 0.4495, 0.1833, 0.0404], ["H", "4e", 0.0055, 0.5613, 0.8248], ["H", "4e", 0.1128, 0.672, 0.9714], ["H", "4e", 0.2005, 0.2135, 0.2847], ["H", "4e", 0.2015, 0.7286, 0.6036], ["H", "4e", 0.3008, 0.6061, 0.75], ["O", "4e", 0.243, 0.2092, 0.3971], ["O", "4e", 0.3358, 0.5509, 0.3229], ["N", "4e", 0.1541, 0.1689, 0.2218], ["Cl", "4e", 0.3939, 0.0947, 0.5921]]}}, "measured": ["Measured at 293 K: a = 8.238 Å, b = 5.965 Å, c = 16.551 Å and β = 114.74° (Zaman et al., Chemical Communications (Cambridge, United Kingdom), 1999; COD 7110544). The relaxed volume is 5.1% smaller. In the measured cell, the relaxed fractional coordinates put every atom but H within 0.20 Å of its measured place, and every H within 0.32 Å. A measured place of H is often rough, above all where it was found with X-rays, which hardly see H and put it too near the atom that it is bonded to."], "notes_on_the_results": {"notes": ["DFT reaches this structure both by itself and after a learned potential has taken the relaxation's first steps. No distortion of lower symmetry was looked for, except any that an order of spins or orbitals brings, so the crystal may be unstable against one.", "Its volume ends 5% smaller and its cell's a ends 7% shorter than in the measured structure from which it began. The calculation leaves out thermal and zero-point expansion.", "The strongest bonds, judged by their lengths, form separate C₁₀H₁₀N₂ and C₆O₄Cl₂ groups, and the shortest contact between those is H–O at 1.67 Å. Between atoms other than H it is O–N at 2.70 Å.", "No moments survive from a start with parallel spins.", "The band gap is indirect, from Γ to the zone-boundary point k = (0, 0.5, 0). The least direct gap lies at the zone-boundary point k = (0, 0.5, 0). Here k is in the reciprocal axes of the conventional cell.", "In our tests on crystals of molecules, so narrow a gap in r²SCAN+rVV10 was typically 25 to 40% narrower than HSE06's, which may itself be too narrow."]}, "run_times": {"relaxation_and_ground_state": ["The learned potential PET-MAD, first guess at the structure, which DFT may not use (68 atoms): 37 s on 4 vCPUs (AMD EPYC).", "r²SCAN+rVV10 single point, 2 runs (68 atoms, 18 k-points, spin-polarised): 27 to 34 s each on 16 vCPUs (Intel Xeon).", "r²SCAN+rVV10 relaxation, 5 runs (68 atoms): from 16 s (18 k-points, 2 steps) to 29 s (24 k-points, 13 steps) on 16 vCPUs, summing to 2.0 min.", "r²SCAN+rVV10 single point with band energies, 3 runs (68 atoms, 18 k-points): from 7 s (bands at 20 k-points) to 17 s (bands at 44 k-points) on 16 vCPUs (AMD EPYC), summing to 32 s.", "Together these used 59 vCPU-minutes."]}}